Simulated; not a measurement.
{"formula": "Pd4Cu7Ag", "space_group": "P-1", "property": "relaxed structure and formation energy", "method": {"name": "r²SCAN", "program": "dft", "known_error": "On alloys and other crystals with few anions or none in our tests, it missed measured formation enthalpies by 0.05 eV per atom and volumes by 1.5% on average. Its competing phases and elements may have used any of our builds. Put on one zero, their energies agreed within 0.13 meV per atom in nine of ten, but about one magnetic run in fifty ended in another state."}, "notes": ["A learned potential took the relaxation's first steps, and DFT finished it. No distortion of lower symmetry was looked for, except any that an order of spins or orbitals brings, so the crystal may be unstable against one.", "The hull is built from a list of measured and predicted phases of these elements, in the same method. Most of those were relaxed by a learned potential and then loosely by DFT, which in a few left the potential's cell as it was.", "In our tests the cohesive energies of 22 transition metals missed by 0.4 eV per atom on average, and a compound carries its elements' errors in proportion.", "The states at the Fermi level are averaged over about 0.1 eV.", "A label such as Pd1 counts that element's sites, in the structure's order.", "The formation energy is relative to fcc Pd (ferromagnetic in r²SCAN, unlike the real metal; the moments lower that metal by about 10 meV per Pd atom), fcc Cu and fcc Ag.", "Our list of phases has no other structure of this formula, so none was compared."], "structure": {"cell": {"a": 5.248, "b": 5.761, "c": 5.985, "alpha": 73.65, "beta": 78.3, "gamma": 66.23}, "sites": [["Pd", "2i", 0.0872, 0.1819, 0.3318], ["Pd", "2i", 0.329, 0.6498, 0.3283], ["Cu", "1a", 0, 0, 0], ["Cu", "2i", 0.1727, 0.3265, 0.6748], ["Cu", "2i", 0.2447, 0.5133, 0.9905], ["Cu", "2i", 0.4053, 0.8404, 0.6596], ["Ag", "1d", 0.5, 0, 0]], "relaxed_in": "r²SCAN", "before_relaxation": {"source": "a calculated one from the Alexandria database", "space_group": "P-1", "cell": {"a": 5.337, "b": 5.82, "c": 6.043, "alpha": 73.77, "beta": 78.24, "gamma": 66.58}, "sites": [["Pd", "2i", 0.0876, 0.1816, 0.3317], ["Pd", "2i", 0.328, 0.6494, 0.3289], ["Cu", "1a", 0, 0, 0], ["Cu", "2i", 0.1725, 0.3267, 0.6758], ["Cu", "2i", 0.245, 0.514, 0.9892], ["Cu", "2i", 0.4051, 0.8405, 0.6578], ["Ag", "1d", 0.5, 0, 0]]}}, "values": {"formation_energy_eV_per_atom": -0.063, "energy_above_hull_meV_per_atom": 44, "cohesive_energy_eV_per_atom": 3.94, "band_gap_eV": 0.0, "states_at_fermi_level_per_eV_per_atom": 0.31, "unenhanced_sommerfeld_coefficient_mJ_per_K2_per_mol_of_atoms": 0.73, "density_g_per_cm3": 10.28, "volume_Å3_per_atom": 13.17, "magnetic_order": "none", "dimensions_of_bonding": 3, "is_polar": false, "nearest_neighbours_Å": {"Pd–Cu": 2.54, "Cu–Cu": 2.58, "Cu–Ag": 2.62}, "neighbours": {"Pd1 and Pd2": "8 Cu at 2.54 to 2.69 Å, 1 Ag at 2.69 to 2.71 Å and 3 Pd at 2.73 to 2.81 Å [cuboctahedron]", "Cu1": "6 Cu (2 at 2.58, 2 at 2.60 and 2 at 2.69 Å), 2 Ag at 2.62 Å and 4 Pd (2 at 2.68 and 2 at 2.69 Å) [cuboctahedron]", "Cu2 and Cu4": "6 Cu at 2.58 to 2.84 Å, 5 Pd at 2.58 to 2.68 Å and 1 Ag at 2.64 to 2.66 Å [cuboctahedron]", "Cu3": "4 Pd at 2.54 to 2.67 Å, 7 Cu at 2.58 to 2.84 Å and 1 Ag at 2.70 Å [cuboctahedron]", "Ag": "8 Cu at 2.62 to 2.70 Å and 4 Pd (2 at 2.69 and 2 at 2.71 Å) [cuboctahedron]"}, "lowest_mixture_of_other_formulas": [{"formula": "Pd3Cu4", "space_group": "R-3", "share_of_atoms": 0.467, "formation_energy_eV_per_atom": -0.121, "structure_is_from": "Alexandria"}, {"formula": "PdCu3", "space_group": "P4/mmm", "share_of_atoms": 0.422, "formation_energy_eV_per_atom": -0.102, "structure_is_from": "the Materials Project"}, {"formula": "PdAg3", "space_group": "P4/mmm", "share_of_atoms": 0.111, "formation_energy_eV_per_atom": -0.075, "structure_is_by_analogy": true}], "energy_above_that_mixture_meV_per_atom": 44}, "notes_on_the_results": {"notes": ["No lower state came from starting with parallel spins."]}, "run_times": {"relaxation_and_ground_state": ["The learned potential PET-MAD, first guess at the structure, which DFT may not use (12 atoms): 9 s on 4 vCPUs (Intel Xeon).", "r²SCAN single point (12 atoms, 64 k-points, spin-polarised): 26 s on 4 vCPUs (Intel Xeon).", "r²SCAN single point, 4 runs (12 atoms): from 22 s (240 k-points, light settings) to 41 s (240 k-points, spin-polarised, light settings) on 16 vCPUs, summing to 1.8 min.", "r²SCAN relaxation, 2 runs (12 atoms): 28 s (280 k-points, 6 steps) and 82 s (616 k-points, 5 steps) on 16 vCPUs.", "r²SCAN single point with band energies (12 atoms, 324 k-points, bands at 742 k-points): 67 s on 16 vCPUs (Intel Xeon).", "Together these used 79 vCPU-minutes."]}}